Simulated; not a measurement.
{"formula": "YMg14Zr", "space_group": "Pm", "property": "orbital make-up of the electronic states", "method": {"name": "r²SCAN, with Löwdin's projections of the states", "program": "our DFT code", "known_error": "In our tests on 61 crystals, our DFT code and VASP agreed within 0.05 eV on a centre and 1 point on a share nine times in ten, but another choice of orbitals often changes a share by 10 to 60% of itself, and typically moves a centre by 0.1 eV, or by 0.3 for an early metal's d and 0.7 for a metal's p."}, "notes": ["Our DFT code projects the states on free atoms' orbitals, made orthogonal by Löwdin's method, and our own script averages over energy, so counts and shares are approximate.", "A shell's centre is the mean energy of the middle 80% of its filled states, over all its element's atoms, and its marks are the means around their 10% and 90% points. Its count includes its share of the bonds, so a formally empty shell has one too.", "Energies are from the Fermi level, and states are counted down to −17 eV. A shell may have gaps between its marks, so its centre is a mean and needn't be a level. Weight in a distant band can pull a mark far out, and the centre too.", "Densities of states are of both spins, and are converged to about 5%, except beside narrow peaks and in dips. Those at the Fermi level are averaged over about 0.1 eV, so beside a steep edge they take in its tail.", "The d shell of Y is wide enough to take in part of the neighbours' states, so its weight in the filled states and at the Fermi level can be too high.", "The remaining notes are on the crystal's structure and ground state.", "r²SCAN can give a metal moments that are too large, or that the real one lacks, and can choose the wrong order."], "caution": "Some of these results are doubtful; see the notes after them.", "structure": {"cell": {"a": 6.201, "b": 9.87, "c": 6.275, "beta": 103.71}, "sites": [["Y", "1a", 0, 0, 0], ["Mg", "1a", 0.469, 0, 0.8469], ["Mg", "1a", 0.4817, 0, 0.3661], ["Mg", "1b", 0.453, 0.5, 0.1134], ["Mg", "1b", 0.4588, 0.5, 0.6123], ["Mg", "1b", 0.9253, 0.5, 0.9779], ["Mg", "1b", 0.9269, 0.5, 0.4777], ["Mg", "2c", 0.2201, 0.2653, 0.3106], ["Mg", "2c", 0.225, 0.2663, 0.8031], ["Mg", "2c", 0.704, 0.2356, 0.1747], ["Mg", "2c", 0.7125, 0.2374, 0.6696], ["Zr", "1a", 0.9988, 0, 0.4997]], "relaxed_in": "r²SCAN", "starting_structure": "a calculated one from the Alexandria database"}, "values": {"filled_shells": {"Y 4d": {"electrons_per_atom": 2.9, "centre_eV": -1.33, "lower_mark_eV": -3.2, "upper_mark_eV": -0.3}, "Zr 4d": {"electrons_per_atom": 3.7, "centre_eV": -1.14, "lower_mark_eV": -2.7, "upper_mark_eV": -0.3}}, "states_at_the_fermi_level_per_eV_per_atom": 0.4, "mean_states_per_eV_per_atom_in_ranges_from_the_fermi_level": {"−1.5 to 0 eV": 0.53, "−0.3 to 0 eV": 0.41, "0 to 0.3 eV": 0.42, "0 to 1.5 eV": 0.53}, "shares_at_the_fermi_level_percent": {"Y 4d": 17, "Zr 4d": 16, "the rest": 67}, "states_at_the_fermi_level_per_eV_per_atom_of_its_element": {"Y 4d": 1.11, "Zr 4d": 1.03}}, "ground_state": {"method": "r²SCAN", "program": "our DFT code", "energy_above_hull_meV_per_atom": 34, "magnetic_order": "antiferromagnetic"}, "notes_on_the_results": {"notes": ["Within 1.5 eV of the Fermi level the density of states, per eV and atom and averaged over about 0.1 eV, is highest (0.65) at +1.00 eV. Within 1.5 eV of the Fermi level it is lowest (0.40) at −0.15 eV.", "The rest of the states lies in shells that aren't named, such as most elements' outer s, or in no orbital, as between the atoms. At the Fermi level it is so large that the named shells are a poor description. Most metals' empty p shells aren't projected on, so their neighbours' counts and shares take in part of that weight.", "The remaining notes are on the crystal's structure and ground state.", "The crystal's relaxation began in space group Amm2 with 16 atoms in the primitive cell, and didn't keep that symmetry."]}, "run_times": {"this_property": ["Our DFT code, r²SCAN single point with density of states (32 atoms, 96 k-points, 539-point k-mesh for the density of states, spin-polarised): 15 min on 16 vCPUs (Intel Xeon)."]}}